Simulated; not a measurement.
{"formula": "InAs", "space_group": "F-43m", "property": "point defect", "of": {"defect": "C on As's site"}, "method": {"name": "HSE06 supercell at one k-point, with the atoms relaxed from where r²SCAN+rVV10 left them after a search in PBEsol, and corrected for its size, with r²SCAN+rVV10's changes of energy in a larger supercell of 128 atoms", "program": "VASP 6.6.1, with our DFT code for the band gap and the permittivities, and pydefect 0.10.1 for the correction", "known_error": "Only two deep acceptors' levels were checked, which were 0.06 and 0.13 eV deeper than measured; those tests had no larger supercell and no relaxation in the hybrid."}, "notes": ["VASP then relaxed the perfect cell and four of the defect's structures in HSE06, on the same lattice but without dispersion forces. The perfect cell's atoms hardly moved. The valence-band top is the perfect cell's highest level, moved by r²SCAN's step from its k-point to the true top, and the gap of 0.4 eV is HSE06's by our DFT code.", "Only the nearest neighbours are listed, so longer bonds may be left out.", "A shallow level's depth isn't the hybrid's own, since the model takes its mass and permittivity from the study in r²SCAN."], "caution": "Some of these results are doubtful; see the notes after them.", "structure": {"cell": {"a": 6.082}, "sites": [["In", "4a", 0, 0, 0], ["As", "4c", 0.25, 0.25, 0.25]], "relaxed_in": "r²SCAN+rVV10", "starting_structure": "a measured one from the Crystallography Open Database"}, "values": {"host_band_gap_eV": 0.43, "stable_charges": [0, -1], "transition_levels": [{"charges": "0/-1", "above_valence_band_eV": 0.02, "below_conduction_band_eV": 0.4, "kind": "shallow acceptor"}]}, "ground_state": {"method": "r²SCAN+rVV10", "program": "our DFT code", "energy_above_hull_meV_per_atom": 0, "magnetic_order": "none"}, "notes_on_the_results": {"notes": ["Charges from +1 to −1 were calculated, in a supercell of 54 atoms whose images lie 12.9 Å apart. There, at one mean-value k-point, away from Γ, VASP relaxed eight defect structures with PBEsol, and then, with r²SCAN+rVV10, the best at each charge that the defect held. A relaxation stops, often at its first step in the second functional, once it is predicted to gain under 4 meV more in the first or 8 meV in the second, and that gain is counted. One that runs out of steps may have up to 50 meV left. The size correction (after Kumagai and Oba) uses a static permittivity of 14.9, from our DFT code's perturbation theory with r²SCAN. That functional gives this crystal a direct gap of only 0.15 eV, so the permittivity is a rough one, from a coarse k-mesh that avoids the points of high symmetry.", "With r²SCAN+rVV10, VASP also relaxed the states that are stable or nearly so in a larger supercell, of 128 atoms whose images lie 17.2 Å apart, and corrected them likewise. That changed their energies by −0.11 eV at −1. HSE06 wasn't run in that cell, and its energies at those charges are given the same changes.", "As the Fermi level rises through the gap, the defect's charge goes from 0 to −1. (0/−1) is shallow: no deeper state of its hole was found, and a hydrogen-like model with a calculated band mass of 0.37 free-electron masses binds it by roughly 0.023 eV. No positive state was found to be stable in the gap.", "Counting from the valence-band top, the study from r²SCAN+rVV10's energies, in the same gap, has (0/−1) shallow, about 0.023 eV from the valence-band top by a hydrogen-like model.", "At a charge of −1, it has 4 In at 2.25 Å, where As had 4 In at 2.63 Å.", "The defect's own relaxation in HSE06 gained 0.02 eV at +1, 0.01 eV at 0 and 0.01 eV at −1.", "These further numbers aren't settled. Another state at a charge of 0 isn't counted, since some of the charge is in a band. If it is counted, then by HSE06's own states, at +1, 0 and −1, (0/−1) lies 0.04 eV above the valence-band top. The energy of so spread a hole depends on the cell. At its one k-point, the perfect crystal's highest filled level lies 0.09 eV below the valence-band top, and the hole gains up to 0.09 eV by exchange with itself.", "The remaining notes are on the crystal's structure and ground state.", "In r²SCAN+rVV10, a gap as narrow as this crystal's is often half the real one, or less."]}, "run_times": {"this_property": ["Our DFT code, r²SCAN single point, 2 runs (2 atoms): 2 s (6×6×6 k-mesh) and 6 s (9×9×9 k-mesh) on 4 vCPUs (AMD EPYC 9R45).", "Our DFT code, r²SCAN single point with band energies, 4 runs (2 atoms, 7×7×7 k-mesh): from 3 s (bands at 2 k-points) to 5 s (bands at 4 k-points) on 4 vCPUs, summing to 16 s.", "Our DFT code, HSE06 single point with band energies, 2 runs (2 atoms, 7×7×7 k-mesh): 5 s (bands at 1 k-point) and 17 s (bands at 2 k-points) on 16 vCPUs (AMD EPYC).", "Our DFT code, r²SCAN DFPT permittivity and Born charges with their ground state (2 atoms, 5×5×5 k-mesh): 16 s on 4 vCPUs (Intel Xeon Platinum 8488C).", "Our DFT code, r²SCAN DFPT Γ-point phonons with their ground state (2 atoms, 5×5×5 k-mesh): 31 s on 4 vCPUs (Intel Xeon Platinum 8259CL).", "pydefect, finite-size charge corrections, 10 runs: 2 to 3 s each on 4 vCPUs, summing to 21 s.", "Its runs, timed or not, include those on the perfect crystal, and the semilocal search for the defect's structures."]}}